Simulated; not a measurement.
{"material": "amorphous Si₇₈B₂₂ oxynitride with 21% N", "nominal_atomic_percent": {"B": 8.12, "N": 13.25, "O": 49.85, "Si": 28.78}, "how_its_cells_were_made": "The learned potential PET-MAD-S 1.6 cooled 6 melts of about 101 atoms (starting temperature 4200 to 4500 K) at 120 K/ps, with its pressure corrected to DFT's, to 45% of their starting temperature, and then to 300 K in a few ps. VASP, in r²SCAN+rVV10 without spin, then relaxed each glass's atoms and volume at 0 K. Springs kept the hot anions from pairing. So fast a quench leaves more disorder than a real glass has, and the composition may really crystallise or unmix.", "caution": "Some of these results are doubtful; see the notes after them.", "cell": "Number 3 of 6. One cell's values scatter about the glass's.", "atoms_in_the_cell": {"B": 8, "N": 14, "O": 51, "Si": 30}, "structure": {"method": "A learned potential's quench, last relaxed in r²SCAN+rVV10 by our DFT code.", "cubic_cell_side_angstrom": 11.128, "positions_angstrom": {"B": [[10.67, 4.03, 2.83], [5.87, 1.17, 5.95], [8.21, 3.23, 2.37], [10.4, 3.82, 5.34], [6.53, 8.57, 3.53], [1.02, 4.12, 0.89], [4.67, 6.3, 0.29], [0.2, 4.52, 9.93]], "N": [[1.78, 0.28, 6.52], [5.13, 3.99, 6.97], [10.09, 6.92, 1.18], [6.98, 2.05, 6.33], [1.07, 3.76, 10.78], [0.77, 4.58, 2.17], [8.23, 2.22, 3.53], [3.48, 10.28, 4.55], [10.21, 5.29, 10.49], [5.84, 8.6, 4.61], [9.41, 4.12, 2.12], [4.14, 9.62, 6.81], [9.91, 10.77, 10.03], [7.05, 3.21, 1.56]], "O": [[1.21, 0.29, 11.09], [1.82, 10.46, 2.39], [5.06, 10.7, 9.21], [0.34, 2.14, 6.17], [7.77, 5.68, 0.64], [0.0, 4.74, 6.02], [10.84, 3.52, 4.06], [9.29, 5.74, 7.59], [9.14, 3.5, 5.77], [6.82, 4.22, 4.77], [9.85, 7.99, 9.82], [10.28, 8.73, 3.31], [1.89, 1.31, 4.0], [10.89, 11.09, 4.56], [2.65, 2.74, 7.44], [7.44, 0.63, 10.21], [5.2, 1.15, 0.18], [0.12, 9.21, 0.97], [5.3, 7.22, 1.06], [3.56, 6.62, 10.72], [7.1, 8.64, 10.84], [10.92, 9.5, 8.0], [0.28, 7.05, 7.2], [8.19, 9.21, 8.51], [3.15, 8.65, 9.04], [5.21, 5.02, 0.23], [1.5, 8.89, 5.98], [6.44, 0.39, 2.61], [5.21, 9.86, 1.14], [0.46, 4.72, 8.58], [6.1, 11.06, 5.48], [5.76, 2.06, 8.83], [9.99, 1.87, 10.83], [4.55, 1.55, 6.09], [4.73, 5.85, 5.0], [0.67, 1.48, 8.81], [9.94, 8.93, 5.75], [6.85, 6.04, 6.69], [3.93, 0.81, 2.37], [1.13, 7.22, 10.3], [2.6, 9.1, 0.32], [5.7, 8.29, 8.6], [3.34, 5.34, 2.71], [8.72, 0.4, 1.44], [7.12, 8.48, 2.37], [1.93, 5.83, 4.53], [3.35, 3.64, 4.99], [8.51, 10.57, 3.92], [7.43, 4.05, 8.36], [1.26, 7.3, 2.45], [7.46, 6.61, 9.18]], "Si": [[7.76, 5.6, 7.96], [6.64, 4.56, 0.81], [9.38, 5.38, 0.9], [0.1, 8.56, 6.7], [1.4, 1.7, 7.4], [5.22, 0.31, 1.56], [2.66, 10.03, 6.07], [6.38, 3.01, 7.69], [8.0, 0.63, 2.9], [3.42, 5.14, 4.37], [0.87, 0.93, 5.19], [9.88, 9.84, 4.4], [9.72, 9.41, 9.07], [5.88, 5.06, 5.83], [7.81, 2.91, 5.06], [10.69, 6.94, 10.66], [10.97, 8.04, 2.06], [7.16, 8.19, 9.26], [6.17, 8.57, 1.01], [3.86, 3.0, 6.39], [2.61, 7.9, 10.37], [10.86, 5.54, 7.38], [0.01, 0.87, 10.14], [5.0, 9.86, 5.3], [1.75, 5.83, 2.9], [1.46, 10.1, 0.88], [5.86, 0.82, 9.87], [8.87, 0.64, 10.97], [2.84, 0.15, 3.34], [4.51, 9.36, 8.43]]}}, "density": {"method": "The volume that VASP's r²SCAN+rVV10 gave after the learned potential's quench.", "known_error": "It was 4% from the measured density (root mean square) in 45 oxide glasses and dense films.", "g_per_cm3": 2.34}, "thermal_conductivity": {"method": "Calculated by the harmonic theory of Allen and Feldman, in r²SCAN+rVV10 without spin, by our plane-wave PAW DFT code. That relaxed the cell's atoms again at its volume, to 0.003 eV/Å, and found its force constants by perturbation theory, at 500 eV and Γ. They were interpolated to 4×4×4 wavevectors, with the long-ranged forces of the Born charges. A mode's diffusivity sums its couplings to the others by the heat flux, and we gave that sum's delta function a Gaussian's standard deviation of 1.6 meV, which is four spacings of the lower half of the modes. The modes have Bose–Einstein statistics, and the structure is frozen at every temperature. Anharmonicity, the long free paths of sound waves, any electrons' heat and a film's interfaces are left out.", "known_error": "It usually reads low, and it failed its check on films. For about 55 bulk oxide glasses at room temperature, it gave a median 0.8 of the measured value, and 0.65 to 1.1 for eight in ten. About a quarter of those were measured as diffusivities, which we multiplied by our own heat capacities. For 19 oxide and nitride films the median was 0.8 too, but that range was 0.5 to 1.6, and it predicted the changes between one laboratory's films no better than assuming none. In–Zn and In–Ga–Zn oxides read 0.45 to 0.75, and no oxide of Hf or Zr could be checked. Other temperatures are nearly unchecked, and the cold values can be much lower still, as Si₃N₄'s was at 100 K.", "at_300_k_w_per_m_k": 0.885, "along_x_y_and_z_at_300_k_w_per_m_k": [0.955, 0.687, 1.01], "by_temperature_w_per_m_k": {"100 K": 0.41, "150 K": 0.586, "200 K": 0.715, "250 K": 0.811, "300 K": 0.885, "400 K": 0.99, "500 K": 1.06, "600 K": 1.1}}, "dielectric_response": {"method": "Perturbation theory in r²SCAN+rVV10 by our DFT code, on a shifted 2×2×2 mesh, with the ions' part from the harmonic modes at Γ. One soft mode can dominate that part in a cell.", "known_error": "These weren't themselves checked against measurements. In 356 oxide cells both constants were a median 2% above those of a method in VASP, whose static constant erred by about 25% against measured oxides. That one was 1.6 to 1.8 times too high for five of nine films with much La or Zr, and only 0.4 to 0.6 of the four highest measured constants, those of Nb₂O₅, SrTa₂O₆, LaLuO₃ and a bismuth borate.", "electronic_dielectric_constant": 2.48, "static_dielectric_constant": 4.4, "mean_born_charges_e": {"B": 2.0, "N": -1.87, "O": -1.67, "Si": 3.18}}, "notes_on_the_results": {"caution": ["In this cell, as last relaxed in r²SCAN+rVV10 by our DFT code, boron has only two neighbours within 2 Å at 2 of 8 sites. The learned potential's fast quench often leaves such atoms, which a real glass needn't have. In r²SCAN+rVV10, cells with them typically have a harmonic mode at 1,800 to 2,100 cm⁻¹, which cells without them lack."]}, "run_times": ["r²SCAN+rVV10 relaxation, perturbation theory with a field and Allen–Feldman sums in our DFT code (103 atoms): 426 s on 16 vCPUs (AMD EPYC)."]}